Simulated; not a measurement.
{"formula": "PbCrO4", "space_group": "P2_1/c", "property": "the elastic constants, and the bulk, shear and Young's moduli", "method": {"name": "small strains, starting from the crystal as relaxed in PBE", "program": "our DFT code", "run_in": "PBE", "as_run": ["Our DFT code strained the relaxed crystal, in PBE."], "by_quantity": ["bulk modulus: PBE, Hill's mean"], "in_general": "The cell is strained slightly along each independent direction, its atoms are relaxed, and the elastic constants are read from the stresses, in the ground state's own method and magnetic order. The moduli are Hill's means for a dense polycrystal at 0 K. They say how a perfect crystal gives at first, and nothing of when it yields or breaks. Our DFT code, VASP or ABINIT gives the forces and stresses, and our own scripts fit the constants to them. Outside our DFT code they also relax the atoms, and they correct VASP's stress for its cutoff."}, "notes": ["Our DFT code strained the relaxed crystal, in PBE."], "caution": "Some of these results are doubtful; see the notes after them.", "structure": {"cell": {"a": 6.914, "b": 7.64, "c": 8.833, "beta": 126.58}, "sites": [["Pb", "4e", 0.1892, 0.1303, 0.2839], ["Cr", "4e", 0.3163, 0.6656, 0.2015], ["O", "4e", 0.1478, 0.6545, 0.6248], ["O", "4e", 0.1828, 0.5174, 0.2467], ["O", "4e", 0.3486, 0.5943, 0.0383], ["O", "4e", 0.409, 0.209, 0.1123]], "relaxed_in": "PBE", "starting_structure": "a measured one from the Crystallography Open Database"}, "values": {"bulk_modulus_in_GPa": 29, "shear_modulus_in_GPa": 15, "Young's_modulus_in_GPa": 39}, "notes_on_the_results": {"notes": ["Elastic constants in GPa (atoms relaxed under strains of about 1%, x along a and y in the plane of a and b): C₁₁ = 80.4, C₁₂ = 4.9, C₁₃ = 21.5, C₂₂ = 39.5, C₂₃ = 27.5, C₃₃ = 45.2, C₄₄ = 21.9, C₅₅ = 13.2, C₆₆ = 15.8, C₁₅ = 0.5, C₂₅ = −5.2, C₃₅ = −2.3, C₄₆ = −5.9.", "A polycrystal, by Hill's mean: bulk modulus 28.8 GPa, shear modulus 15.1 GPa, Young's modulus 38.7 GPa, Poisson's ratio 0.28. The crystal is so anisotropic that the mean is only a rough guide, since Reuss's and Voigt's bounds put the shear modulus between 12.7 and 17.6 GPa."]}, "run_times": {"this_calculation": ["Our DFT code, PBE relaxation in a fixed cell for the elastic constants, 9 runs (24 atoms, 48 k-points): from 4 s (1 step) to 1.8 min (8 steps) on 16 vCPUs, summing to 7.5 min."]}}